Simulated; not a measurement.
{"formula": "La8Ir3PdAu4", "space_group": "R-3m", "property": "relaxed structure and formation energy", "method": {"name": "r²SCAN", "program": "our DFT code", "known_error": "On alloys and other crystals with few anions or none in our tests, it missed measured formation enthalpies by 0.05 eV per atom and volumes by 1.5% on average. Its competing phases and elements may have used any of our builds. Put on one zero, their energies agreed within 0.13 meV per atom in nine of ten, but about one magnetic run in fifty ended in another state."}, "notes": ["A learned potential took the relaxation's first steps, and DFT finished it. No distortion of lower symmetry was looked for, except any that an order of spins or orbitals brings, so the crystal may be unstable against one.", "The values with spin–orbit coupling rest on a further run, with no atom moved. All the others leave it out. In our tests on six compounds, our DFT code and VASP differed by 0.01 eV per atom on average in the coupling's effect on the formation energy.", "The hull is built from a list of measured and predicted phases of these elements, in the same method. Most of those were relaxed by a learned potential and then loosely by DFT, which in a few left the potential's cell as it was.", "In our tests the cohesive energies of 22 transition metals missed by 0.4 eV per atom on average, and a compound carries its elements' errors in proportion.", "The states at the Fermi level are averaged over about 0.1 eV.", "A label such as La1 counts that element's sites, in the structure's order.", "Our list of phases has no other structure of this formula, so none was compared."], "structure": {"cell": {"a": 8.502, "c": 21.585}, "sites": [["La", "6c", 0, 0, 0.24], ["La", "18h", 0.1621, 0.8379, 0.0925], ["Ir", "9d", 0.5, 0, 0.5], ["Pd", "3b", 0, 0, 0.5], ["Au", "3a", 0, 0, 0], ["Au", "9e", 0.5, 0, 0]], "relaxed_in": "r²SCAN", "before_relaxation": {"source": "a calculated one from the Alexandria database", "space_group": "R-3m", "cell": {"a": 8.53, "c": 21.643}, "sites": [["La", "6c", 0, 0, 0.2399], ["La", "18h", 0.1621, 0.8379, 0.0926], ["Ir", "9d", 0.5, 0, 0.5], ["Pd", "3b", 0, 0, 0.5], ["Au", "3a", 0, 0, 0], ["Au", "9e", 0.5, 0, 0]]}}, "values": {"formation_energy_eV_per_atom": -0.852, "energy_above_hull_meV_per_atom": 39, "cohesive_energy_eV_per_atom": 5.26, "band_gap_eV": 0.0, "states_at_fermi_level_per_eV_per_atom": 0.55, "unenhanced_sommerfeld_coefficient_mJ_per_K2_per_mol_of_atoms": 1.29, "density_g_per_cm3": 9.52, "volume_Å3_per_atom": 28.15, "magnetic_order": "none", "formation_energy_with_spin_orbit_eV_per_atom": -0.829, "band_gap_with_spin_orbit_eV": 0.0, "states_at_fermi_level_with_spin_orbit_per_eV_per_atom": 0.55, "dimensions_of_bonding": 3, "is_polar": false, "nearest_neighbours_Å": {"La–Ir": 2.9, "La–Pd": 2.99, "La–Au": 3.11}, "neighbours": {"La1": "3 Ir at 2.92 Å and 3 Au at 3.17 Å", "La2": "2 Ir at 2.90 Å, 1 Pd at 2.99 Å and 3 Au (1 at 3.11 and 2 at 3.19 Å)", "Ir": "6 La (4 at 2.90 and 2 at 2.92 Å) [octahedron, angles 86 to 94°]", "Pd": "6 La at 2.99 Å [octahedron, angles 86 to 94°]", "Au1": "6 La at 3.11 Å [octahedron, angles 83 to 97°]", "Au2": "6 La (2 at 3.17 and 4 at 3.19 Å) [octahedron, angles 84 to 96°]"}, "shortest_distances_of_other_pairs_Å": {"La–La": 3.98}, "lowest_mixture_of_other_formulas": [{"formula": "La2IrAu", "space_group": "C2/m", "share_of_atoms": 0.75, "formation_energy_eV_per_atom": -0.896, "structure_is_from": "our own calculations"}, {"formula": "LaAu", "space_group": "Cmcm", "share_of_atoms": 0.125, "formation_energy_eV_per_atom": -0.9, "structure_is_from": "the Materials Project"}, {"formula": "LaPd", "space_group": "Cmcm", "share_of_atoms": 0.125, "formation_energy_eV_per_atom": -0.844, "structure_is_from": "the Materials Project"}], "energy_above_that_mixture_meV_per_atom": 39}, "notes_on_the_results": {"notes": ["The formation energy is relative to double hcp La, fcc Ir, fcc Pd (ferromagnetic in r²SCAN, unlike the real metal; the moments lower that metal by about 10 meV per Pd atom) and fcc Au.", "No lower state came from starting with parallel or opposed spins."]}, "run_times": {"relaxation_and_ground_state": ["The learned potential PET-MAD, first guess at the structure, which DFT may not use (16 atoms): 13 s on 4 vCPUs (AMD EPYC).", "Our DFT code, r²SCAN single point, 8 runs (16 atoms): from 26 s (4×4×4 k-mesh, light settings) to 81 s (4×4×4 k-mesh, spin-polarised, light settings) on 4 vCPUs (Intel Xeon), summing to 8.2 min.", "Our DFT code, r²SCAN single point, 3 runs: from 24 s (16 atoms, 4×4×4 k-mesh, spin-polarised, light settings) to 39 s (32 atoms, 32 k-points, spin-polarised, light settings) on 16 vCPUs (Intel Xeon), summing to 1.7 min.", "Our DFT code, r²SCAN relaxation (16 atoms, 108 k-points, 5 steps): 34 s on 16 vCPUs (Intel Xeon).", "Our DFT code, r²SCAN single point with band energies (16 atoms, 5×5×5 k-mesh, bands at 65 k-points): 32 s on 16 vCPUs (Intel Xeon).", "Our DFT code, r²SCAN single point with density of states (16 atoms, 50 k-points, 400-point k-mesh for the density of states): 38 s on 16 vCPUs (Intel Xeon).", "Our DFT code, r²SCAN+SOC single point with density of states (16 atoms, 50 k-points, 400-point k-mesh for the density of states): 70 s on 16 vCPUs (Intel Xeon).", "Together these used 1.8 vCPU-hours."]}}